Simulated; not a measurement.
{"formula": "TlSrBr2Cl", "space_group": "Cmcm", "property": "spin–orbit splittings at the band edges", "method": {"name": "r²SCAN with spin–orbit coupling", "program": "dft", "known_error": "In our tests on 11 semiconductors with no atom heavier than tellurium, r²SCAN's split-off energies were typically 5% under the measured ones (in Carrier and Wei, arXiv:cond-mat/0403409), while its gaps are usually too narrow, and its spin splittings have had only one test against measurement (Sakano et al., arXiv:1205.3005)."}, "notes": ["The bands, and so the gap, were made self-consistent with spin–orbit coupling, with no atom moved.", "The crystal has an inversion, which with time reversal keeps every level twofold, so no band's spins are split.", "Coordinates of k are in the reciprocal axes of the conventional cell.", "The remaining notes are on the crystal's structure and ground state.", "Without spin–orbit coupling, the gap in r²SCAN+rVV10 of a halide of Tl or Pb is typically about 10% too narrow.", "With spin–orbit coupling a gap in r²SCAN+rVV10 is usually too narrow, so it needn't be nearer the real one than the gap without."], "structure": {"cell": {"a": 4.438, "b": 14.143, "c": 10.546}, "sites": [["Tl", "4c", 0, 0.2637, 0.25], ["Sr", "4a", 0, 0, 0], ["Br", "8f", 0, 0.3591, 0.5567], ["Cl", "4c", 0, 0.9228, 0.25]], "relaxed_in": "r²SCAN+rVV10", "starting_structure": "a calculated one, made by putting other elements into a structure from the Materials Project or the Crystallography Open Database and relaxing it with the learned potential PET-OMat"}, "values": {"r²SCAN_gap_without_the_coupling_eV": 4.13, "r²SCAN_gap_with_the_coupling_eV": 3.87, "valence_top_at": "Γ", "conduction_bottom_at": "zone-boundary point k = (0, 1, 0)", "valence_spin_splitting_meV": 0, "valence_spin_splitting_coefficient_α_eV_Å": 0, "conduction_spin_splitting_meV": 0, "conduction_spin_splitting_coefficient_α_eV_Å": 0}, "ground_state": {"method": "r²SCAN+rVV10", "program": "dft", "energy_above_hull_meV_per_atom": 51, "magnetic_order": "none"}, "notes_on_the_results": {"notes": ["Without the coupling, neither edge is a threefold level that lies clear of the other bands, so no split-off energy is given."]}, "run_times": {"this_property": ["r²SCAN single point, 2 runs (10 atoms): 9 s (45 k-points) and 19 s (144 k-points) on 4 vCPUs (Intel Xeon).", "r²SCAN single point with band energies, 3 runs (10 atoms, 45 k-points): from 11 s (bands at 8 k-points) to 22 s (bands at 52 k-points) on 4 vCPUs (Intel Xeon), summing to 53 s.", "r²SCAN+SOC single point with band energies (10 atoms, 45 k-points, with a search for the band edges over many further k-points): 15 s on 16 vCPUs (Intel Xeon).", "Together these used 9.4 vCPU-minutes."]}}